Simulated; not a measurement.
{"property": "migration barrier, by several methods", "host": "HfO2", "host_structure": "monoclinic", "defect": "interstitial He", "charge": 0, "unpaired_electrons": 0, "definition": "The highest point of the lowest path that was found on which the guest can travel without end in at least one direction, counted from the defect's lowest form (a form is a relaxed local minimum), at a fixed charge and spin. As for diffusion in equilibrium, the path needn't pass through that form, though a guest that starts there has to get out of it first. The guest may take a host atom's site while that atom stays beside it (within 3.3 Å for the lowest form, unless the path has a lower one, and about 4.7 Å on the way, or 0.3 Å more in the larger cell). It leaves out the energy to form the defect, and any trapping at others. That path is r²SCAN's, for travel within the (1 0 0) plane. Only this charge was tried. It needn't be the stable one at a given Fermi level.", "in_every_method": "The structures are r²SCAN's, in fixed supercells on the host's r²SCAN lattice, and the other methods' values are at those. A method shares the doubts of those that it builds on. There is no zero-point, thermal or spin–orbit term, and the two functionals have no added dispersion term. The values are for supercells with no spin polarisation, and a state with opposite moments on two parts of the defect can be lower.", "check_against_measurements": "The only measured barriers of interstitials in oxides were of H, Li and He in TiO₂, SnO₂ and In₂O₃. The methods agreed far better with each other than with those. The search can miss a lower form or path, which no later method would mend, and a measured barrier can include trapping or be along a harder direction.", "methods": [{"method": "r²SCAN", "program": "dft", "how": "Plane-wave PAW DFT, on the host's r²SCAN lattice, with the supercell fixed and all atoms free. Forms were relaxed from many starts and joined by climbing-image elastic bands, in r²SCAN at 420 eV, in 96 sites with one mean-value k-point. The search then went on from its low forms and hops in 240 sites with the Γ point. In all it took 67 relaxations and 23 bands in r²SCAN. r²SCAN's barrier is from single points on the deciding structures, at 520 eV with one mean-value k-point. Those runs were made earlier, and aren't among the times below.", "known_error": "It missed 5 measured barriers in oxides by 0.42 eV on average (at worst 1.16 too low).", "barrier_eV": 1.74}, {"method": "HSE06", "program": "dft", "how": "r²SCAN's value, plus the change from r²SCAN to HSE06 in self-consistent single points, in 96 sites at 520 eV with one mean-value k-point.", "known_error": "It missed 5 measured barriers in oxides by 0.44 eV on average (at worst 1.17 too low).", "barrier_eV": 1.71}, {"method": "RPA+ on r²SCAN's orbitals", "program": "dft", "how": "r²SCAN's value, plus the change from r²SCAN to exact exchange with random-phase correlation and a local short-range correction, evaluated once on r²SCAN's orbitals. That is for the whole cell of 96 sites at 500 eV, without the cores' correlation, at the one k-point (½, ½, 0).", "known_error": "It missed 5 measured barriers in oxides by 0.47 eV on average (at worst 1.16 too low). Another k-point moved its change by up to 0.24 eV in a test with a small gap, and by 0.03 or less in four others.", "barrier_eV": 1.81, "each_run_with_its_scf": ["70.5 minutes on 60 vCPUs, with 38 GiB", "66.0 minutes on 60 vCPUs, with 38 GiB"]}, {"method": "RPA+ on HSE06's orbitals", "program": "dft", "how": "HSE06's value, plus the change from HSE06 to exact exchange with random-phase correlation and a local short-range correction, evaluated once on HSE06's orbitals. That is for the whole cell of 96 sites at 500 eV, without the cores' correlation, at the one k-point (½, ½, 0).", "known_error": "It missed 5 measured barriers in oxides by 0.47 eV on average (at worst 1.16 too low). Other k-points moved its change by up to 0.05 eV in five hops in Si and Ge.", "barrier_eV": 1.82, "each_run_with_its_scf": ["77.5 minutes on 60 vCPUs, with 61 GiB", "72.1 minutes on 60 vCPUs, with 61 GiB"]}, {"method": "CCSD(T) embedded in RPA+", "program": "dft", "how": "The value in RPA+ on HSE06's orbitals, plus the change when coupled cluster with singles, doubles and perturbative triples replaces it for 94 electrons on and around 1 He, 6 O and 2 Hf, in the same cell and at the same k-point. It keeps about 8 to 11 virtual natural orbitals for each occupied one, with an MP2 correction for more. The rest of the crystal stays in RPA+.", "known_error": "It missed 5 measured barriers in oxides by 0.46 eV on average (at worst 1.13 too low). A larger region or more virtual orbitals moved it by up to 0.03 eV in five simple closed-shell hops.", "barrier_eV": 1.81, "each_run_with_its_scf_and_rpa": ["207.7 minutes on 60 vCPUs, with 70 GiB", "255.6 minutes on 60 vCPUs, with 71 GiB"]}], "warnings_in_those_runs": {"correlation_precision": "With these settings, the correlated method runs partly below double precision."}, "structures": {"about": "r²SCAN's places in the smaller cell, in Å, of the atoms near the change, at the minimum and then at the saddle, where like atoms are paired by nearness. The saddle needn't lie beside the minimum, so the arrows needn't show a single hop, and an atom's periodic image may be nearer to the guest than the place that is shown. A star marks CCSD(T)'s region.", "unit_cell_ang": [[5.114, 0.0, 0.0], [0.0, 5.182, 0.0], [-0.871, 0.0, 5.223]], "supercell_ang": [[-1.741, 0.0, 10.446], [9.357, 0.0, 5.223], [-0.871, 10.363, 5.223]], "atoms": ["He* 0.00 0.00 0.00 → -0.28 -1.61 0.64", "O* -1.74 -1.17 0.35 → -1.98 -0.91 0.40", "O* 0.69 -0.74 2.02 → 0.72 -0.71 2.02", "O* 0.14 -3.32 1.02 → 0.29 -3.49 0.95", "Hf* -0.60 -2.69 -0.87 → -0.52 -2.77 -0.96", "O* 1.17 -1.64 -0.64 → 1.24 -1.70 -0.69", "Hf* -1.05 0.35 1.76 → -1.06 0.42 1.77", "O* 0.65 1.09 -1.65 → 0.57 0.97 -1.56", "O* 0.11 1.93 1.07 → 0.14 1.87 1.03", "Hf 1.87 -2.25 1.29 → 1.92 -2.26 1.29", "O -2.15 1.37 0.10 → -2.17 1.49 0.08", "Hf 2.33 -0.08 -1.34 → 2.31 -0.10 -1.32", "Hf -0.59 2.53 -0.87 → -0.60 2.51 -0.89", "O -1.23 -1.19 -2.26 → -1.23 -1.22 -2.23", "O -2.17 -3.81 0.10 → -2.11 -3.74 0.08", "O -2.11 -1.20 2.96 → -2.12 -1.19 2.97", "Hf -2.83 -0.10 -1.30 → -2.84 -0.06 -1.29", "Hf -3.27 -2.25 1.31 → -3.30 -2.22 1.30", "O 2.94 1.39 0.10 → 2.95 1.38 0.10"]}, "run_times": ["r²SCAN single point, in the DFT code, 2 runs (97 atoms): 13 to 14 s each on 16 vCPUs (AMD EPYC).", "HSE06 single point, in the DFT code, 2 runs (97 atoms): 115 to 116 s each on 16 vCPUs (AMD EPYC).", "RPA+ single point on r²SCAN's orbitals, in the DFT code, 2 runs (97 atoms): 3,960 to 4,234 s each on 60 vCPUs (Intel Xeon).", "RPA+ single point on HSE06's orbitals, in the DFT code, 2 runs (97 atoms): 4,328 to 4,649 s each on 60 vCPUs (Intel Xeon).", "CCSD(T) within RPA+ single point on HSE06's orbitals, in the DFT code, 2 runs (97 atoms): 12,465 to 15,336 s each on 60 vCPUs (Intel Xeon)."]}